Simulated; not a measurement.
{"material": "amorphous SiO₂/largely crystalline HfO₂ with an oxide layer of 75% Gd and 25% Ge", "family": "dipole layers between amorphous silica and largely crystalline hafnia", "design": {"dopant": "Ge", "codopant": "Gd", "share": 75}, "added_cations_1e14_per_cm2": {"Gd": 5.44, "Ge": 1.81}, "method": "Learned potentials made this structure. NEP89 quenched the two films, and PET-MAD relaxed them, and then, with every mass set to 25 u, melted the middle of the stack at 5000 K, held it at 3200 K for 4.5 ps, cooled it to 1400 K in 9 ps and then to 100 K, and relaxed it. r²SCAN in VASP at 420 eV (PAW, Γ point, dipole correction) then relaxed it for up to 12 steps, towards 0.12 eV/Å. Atoms tagged 0 stayed where the potentials put them, and those tagged 2 moved as one body. A threshold shift is the vacuum step of a blank, which is the same stack with a layer of HfO₂, less this stack's. The learned potential is poor for open 4f shells, so it melted Y in place of Gd, and only the DFT relaxation tells the two apart. There Gd is trivalent, with its 4f electrons held in the core, so their levels are left out of the gap. Our DFT code has no PAW file of Eu, Gd or Yb with 4f in the core, so VASP calculated these cells. The undoped ones are our DFT code's.", "check_against_measurements": "This method missed its check: for six elements, differences between mean shifts were 0.32 V off, where 0.25 was allowed and predicting no change gives 0.44. That supports a large change's direction, and not its size. The other quantities are unchecked. Measured with Gd alone, in other stacks: about −0.35 V from a cap of unknown dose, though +0.11 V without the gate's silicon overlayer (Caraveo-Frescas et al., Applied Physics Letters, 2012). No measured shift was compared for Ge.", "limits": "There is no silicon channel, gate metal or fixed charge, and the layer was put at the interface by hand. The potentials have no explicit long-range electrostatics. PET-MAD's energies favour large dipoles more than r²SCAN's do, so it probably exaggerates differences between layers. The slab's free faces can set its gap. The melt's height is fixed by an assumed volume for each oxide, which the added thickness mostly repeats.", "note": "This is one small glass. Its step scatters from glass to glass by 0.6 to 1.2 V, depending on the layer, so only the mean of many is a prediction. A state's shares are of its weight inside VASP's PAW spheres, and another division would give other shares.", "zero_of_the_shifts": "The blank only adds HfO₂ to HfO₂, which should shift nothing, yet its vacuum step lies 0.26 ± 0.05 V from that of the stack with no layer, for an unknown cause. So the zero of these shifts is unsure by about that much, and those from the blank were mostly more negative than the measured ones.", "threshold_shift_of_all_cells_V": {"mean": -0.382, "standard_error": 0.074, "cells": 127, "mean_from_the_stack_with_no_layer": -0.122}, "r2SCAN": {"vacuum_step_hafnia_less_silica_eV": -0.981, "slab_gap_eV": 4.39, "highest_filled_state_shares": {"O": 0.94, "Si": 0.0, "Hf": 0.06, "Gd": 0.01, "Ge": 0.0}, "lowest_empty_state_shares": {"O": 0.31, "Si": 0.04, "Hf": 0.06, "Gd": 0.44, "Ge": 0.16}, "threshold_shift_V": -0.877, "largest_force_left_eV_per_angstrom": 0.725, "dopants": {"Gd": {"effective_coordination_number": 5.23, "oxygen_bond_angstrom": 2.301, "share_of_its_oxygens_on_Si": 0.4, "share_of_its_oxygens_on_Hf": 0.56}, "Ge": {"effective_coordination_number": 3.95, "oxygen_bond_angstrom": 1.759, "share_of_its_oxygens_on_Si": 0.5, "share_of_its_oxygens_on_Hf": 0.12}}, "Si_O_Si_bridges": 41, "oxygens_on_one_Si": 14, "O_O_bonds": 0}, "structure_from_the_learned_potentials": {"cell_angstrom": [10.5, 10.5, 29.0], "elements": "O O Si O Si O O O O O Si Si O O O O O O O Si O O Si O O O O O Si O O O O Si O Si O Si O O Si O O O Si O O O Si O Si Si Si Si Si O O O O O O O O O Si Si Si Si O Si O Si Hf O O O Hf Hf O O O O O O Hf Hf O O O O O O O O O O O O O O O Hf Hf O O Hf Hf O O Hf Hf O O O Hf O O Hf Hf Hf O Hf O O O O O Hf O O Hf Hf O Hf O O O O Hf Hf O O Hf Hf O Gd O O O O Gd Gd Gd O O O O Gd O Ge Gd O O Ge O", "tags": "000100110111100000111011001101010000010101100100101111111100111110000000112212212121222121111221222222112111122221221122112121122211211112121112111111111111111111111", "positions_angstrom": [[3.497, 2.172, 6.195], [4.709, 10.22, 8.522], [0.591, 2.062, 8.557], [7.556, 2.609, 9.489], [2.102, 1.363, 6.205], [1.678, 7.81, 5.097], [0.692, 1.957, 10.17], [2.835, 3.408, 10.794], [9.574, 1.588, 8.213], [8.582, 0.329, 10.398], [6.858, 4.105, 9.774], [9.246, 5.215, 11.569], [5.464, 3.871, 10.59], [1.025, 2.388, 5.539], [9.637, 4.157, 6.288], [4.038, 8.484, 5.749], [7.383, 0.137, 8.164], [5.687, 0.768, 6.355], [4.746, 8.216, 10.606], [4.049, 4.461, 11.1], [9.953, 6.104, 10.336], [10.448, 8.305, 8.83], [4.528, 1.006, 9.525], [7.754, 4.995, 10.794], [1.365, 6.654, 7.477], [8.922, 6.267, 7.908], [8.135, 8.072, 9.663], [2.313, 7.863, 9.755], [2.509, 8.99, 5.855], [9.374, 8.963, 11.856], [2.26, 10.498, 5.33], [3.029, 0.923, 10.157], [4.19, 7.248, 8.126], [8.236, 1.189, 9.032], [9.948, 6.637, 5.562], [6.011, 10.142, 7.496], [7.526, 5.428, 5.868], [3.82, 7.279, 9.702], [5.747, 3.474, 6.27], [4.789, 9.776, 12.829], [4.978, 2.168, 6.809], [8.101, 3.098, 16.358], [9.684, 3.666, 11.84], [4.911, 2.234, 8.452], [9.001, 5.64, 6.416], [6.853, 9.217, 11.61], [5.216, 6.1, 6.23], [1.629, 1.094, 7.753], [8.504, 4.535, 15.654], [0.963, 3.523, 7.916], [5.446, 8.482, 12.046], [9.386, 7.108, 9.199], [5.268, 0.819, 12.544], [2.136, 1.993, 10.959], [8.208, 9.212, 10.782], [3.766, 5.777, 10.249], [3.957, 4.666, 12.675], [1.512, 1.581, 12.428], [6.573, 4.87, 8.322], [2.074, 9.091, 7.408], [0.691, 7.46, 16.37], [5.408, 1.043, 10.899], [4.664, 4.677, 15.076], [6.553, 1.38, 13.332], [3.302, 4.688, 14.176], [6.244, 4.941, 6.715], [4.938, 7.596, 6.757], [1.471, 7.997, 8.403], [6.199, 8.6, 7.03], [1.042, 6.544, 5.878], [1.518, 5.007, 5.595], [0.704, 3.779, 6.314], [10.0, 9.416, 19.724], [4.736, 2.622, 19.921], [6.5, 6.599, 22.088], [10.0, 4.076, 21.898], [6.514, 3.662, 19.778], [8.249, 5.484, 22.38], [8.245, 9.363, 23.834], [8.228, 10.454, 20.199], [6.499, 4.075, 21.896], [8.636, 8.211, 18.885], [2.999, 6.599, 22.09], [10.372, 0.055, 18.063], [4.749, 5.485, 22.38], [1.248, 0.236, 22.366], [8.252, 6.924, 23.9], [8.2, 5.268, 20.249], [9.998, 1.356, 22.08], [9.516, 6.075, 12.915], [8.296, 0.162, 16.511], [7.407, 4.472, 14.431], [4.744, 5.21, 20.223], [4.746, 9.364, 23.838], [4.749, 6.923, 23.903], [1.35, 5.273, 20.21], [6.496, 9.327, 21.884], [4.747, 4.11, 23.849], [9.999, 6.602, 22.078], [4.747, 1.668, 23.895], [9.999, 9.33, 21.882], [6.5, 8.074, 23.47], [4.865, 6.369, 18.201], [4.752, 10.275, 20.208], [2.999, 9.325, 21.884], [8.075, 6.289, 18.471], [10.111, 3.981, 19.741], [1.331, 2.788, 20.084], [7.468, 8.561, 14.401], [1.248, 5.484, 22.379], [9.999, 8.072, 23.465], [1.25, 4.11, 23.851], [1.248, 1.668, 23.897], [6.445, 4.943, 18.211], [2.999, 8.073, 23.471], [2.998, 1.351, 22.078], [8.06, 5.952, 16.385], [4.701, 1.207, 18.296], [9.999, 2.818, 23.478], [6.498, 2.817, 23.476], [3.188, 5.19, 18.064], [1.396, 1.47, 18.616], [8.247, 4.11, 23.852], [8.432, 2.788, 19.715], [2.997, 4.075, 21.895], [5.962, 9.964, 18.073], [3.497, 7.707, 18.782], [4.747, 0.235, 22.364], [1.244, 6.923, 23.9], [6.498, 1.351, 22.082], [8.498, 1.725, 17.814], [3.11, 3.951, 19.718], [8.248, 1.668, 23.898], [2.869, 9.253, 19.773], [10.333, 2.664, 18.011], [5.498, 7.191, 12.932], [1.246, 0.136, 20.264], [1.247, 9.363, 23.837], [0.335, 6.4, 14.638], [8.248, 0.238, 22.365], [6.556, 2.106, 18.321], [1.059, 8.18, 19.607], [6.626, 9.227, 19.748], [2.998, 2.817, 23.474], [10.061, 4.698, 15.305], [9.65, 1.628, 12.171], [3.039, 2.511, 18.102], [10.251, 8.348, 14.292], [5.151, 1.163, 16.216], [1.664, 0.61, 15.111], [1.42, 6.53, 18.246], [6.351, 9.747, 16.014], [6.011, 2.783, 15.011], [5.506, 7.404, 16.529], [4.047, 1.685, 13.269], [6.317, 7.335, 19.303], [9.372, 0.287, 13.881], [6.307, 6.413, 14.76], [2.405, 3.344, 14.5], [8.881, 9.108, 13.548], [0.022, 9.835, 15.912], [2.903, 10.499, 18.228], [2.229, 5.892, 14.296], [2.433, 1.678, 14.036], [9.927, 5.457, 18.357]]}, "structure_after_r2SCAN": {"cell_angstrom": [10.5, 10.5, 29.0], "elements": "O O Si O Si O O O O O Si Si O O O O O O O Si O O Si O O O O O Si O O O O Si O Si O Si O O Si O O O Si O O O Si O Si Si Si Si Si O O O O O O O O O Si Si Si Si O Si O Si Hf O O O Hf Hf O O O O O O Hf Hf O O O O O O O O O O O O O O O Hf Hf O O Hf Hf O O Hf Hf O O O Hf O O Hf Hf Hf O Hf O O O O O Hf O O Hf Hf O Hf O O O O Hf Hf O O Hf Hf O Gd O O O O Gd Gd Gd O O O O Gd O Ge Gd O O Ge O", "tags": "000100110111100000111011001101010000010101100100101111111100111110000000112212212121222121111221222222112111122221221122112121122211211112121112111111111111111111111", "positions_angstrom": [[3.497, 2.172, 6.195], [4.709, 10.22, 8.522], [0.591, 2.062, 8.557], [7.526, 2.6, 9.453], [2.102, 1.363, 6.205], [1.678, 7.81, 5.097], [0.775, 1.9, 10.162], [2.833, 3.494, 10.705], [9.574, 1.588, 8.213], [8.624, 0.36, 10.398], [6.824, 4.071, 9.747], [9.278, 5.148, 11.363], [5.46, 3.846, 10.618], [1.025, 2.388, 5.539], [9.637, 4.157, 6.288], [4.038, 8.484, 5.749], [7.383, 0.137, 8.164], [5.687, 0.768, 6.355], [4.802, 8.263, 10.629], [4.047, 4.492, 11.102], [9.965, 6.104, 10.223], [10.448, 8.305, 8.83], [4.582, 1.006, 9.526], [7.734, 4.969, 10.743], [1.365, 6.654, 7.477], [8.922, 6.267, 7.908], [8.068, 8.108, 9.474], [2.342, 7.881, 9.748], [2.509, 8.99, 5.855], [9.683, 8.714, 11.294], [2.26, 10.498, 5.33], [3.156, 0.98, 10.266], [4.19, 7.248, 8.126], [8.236, 1.189, 9.032], [9.948, 6.637, 5.562], [6.011, 10.142, 7.496], [7.526, 5.428, 5.868], [3.863, 7.326, 9.715], [5.747, 3.474, 6.27], [5.149, 9.773, 12.855], [4.978, 2.168, 6.809], [9.147, 2.569, 15.816], [9.837, 3.65, 11.486], [4.911, 2.234, 8.452], [9.001, 5.64, 6.416], [7.094, 9.154, 11.577], [5.216, 6.1, 6.23], [1.629, 1.094, 7.753], [9.426, 3.9, 14.964], [0.963, 3.523, 7.916], [5.67, 8.46, 11.989], [9.362, 7.146, 9.152], [5.655, 0.78, 12.415], [2.177, 2.06, 10.975], [8.336, 9.218, 10.608], [3.86, 5.836, 10.274], [3.913, 4.736, 12.676], [1.832, 1.76, 12.538], [6.573, 4.87, 8.322], [2.074, 9.091, 7.408], [0.95, 7.324, 16.054], [5.631, 0.939, 10.776], [5.404, 4.694, 14.766], [7.087, 1.334, 12.98], [3.845, 4.665, 14.295], [6.244, 4.941, 6.715], [4.938, 7.596, 6.757], [1.471, 7.997, 8.403], [6.199, 8.6, 7.03], [1.042, 6.544, 5.878], [1.518, 5.007, 5.595], [0.704, 3.779, 6.314], [11.062, 9.034, 19.058], [5.755, 2.269, 19.332], [7.548, 6.256, 21.358], [11.048, 3.733, 21.168], [7.499, 3.34, 19.077], [9.298, 5.141, 21.65], [9.294, 9.02, 23.104], [9.278, 10.155, 19.443], [7.548, 3.732, 21.166], [9.608, 7.794, 18.432], [4.048, 6.256, 21.359], [11.296, -0.28, 17.46], [5.797, 5.142, 21.65], [2.296, -0.107, 21.636], [9.301, 6.581, 23.17], [9.234, 4.953, 19.512], [11.047, 1.013, 21.35], [9.342, 6.005, 12.746], [9.157, -0.264, 16.039], [8.148, 3.747, 13.915], [5.809, 4.85, 19.481], [5.795, 9.021, 23.108], [5.798, 6.58, 23.173], [2.376, 4.907, 19.47], [7.545, 8.984, 21.154], [5.796, 3.767, 23.119], [11.048, 6.258, 21.348], [5.796, 1.325, 23.164], [11.048, 8.987, 21.152], [7.548, 7.731, 22.74], [5.901, 5.985, 17.517], [5.756, 9.902, 19.538], [4.048, 8.982, 21.154], [9.129, 5.918, 17.77], [11.146, 3.58, 19.028], [2.373, 2.413, 19.305], [8.513, 8.133, 14.04], [2.297, 5.141, 21.649], [11.048, 7.729, 22.735], [2.298, 3.767, 23.121], [2.297, 1.325, 23.167], [7.515, 4.576, 17.425], [4.048, 7.73, 22.741], [4.047, 1.008, 21.348], [9.272, 5.446, 15.585], [5.703, 0.77, 17.81], [11.048, 2.474, 22.748], [7.547, 2.474, 22.746], [4.239, 4.786, 17.385], [2.417, 1.085, 17.81], [9.296, 3.767, 23.122], [9.389, 2.468, 19.09], [4.046, 3.732, 21.165], [6.997, 9.583, 17.511], [4.522, 7.345, 18.004], [5.796, -0.108, 21.634], [2.293, 6.58, 23.17], [7.547, 1.008, 21.352], [9.472, 1.267, 17.347], [4.123, 3.56, 19.021], [9.297, 1.325, 23.168], [3.883, 8.85, 19.07], [11.281, 2.254, 17.393], [5.876, 7.164, 12.852], [2.286, -0.226, 19.537], [2.296, 9.02, 23.106], [0.728, 6.132, 14.525], [9.297, -0.105, 21.635], [7.485, 1.803, 17.629], [2.105, 7.802, 18.894], [7.736, 8.774, 19.087], [4.047, 2.474, 22.744], [10.879, 4.072, 14.306], [9.267, 1.833, 12.494], [4.124, 2.125, 17.442], [11.271, 7.889, 13.527], [5.938, 0.666, 15.726], [2.355, 0.579, 15.158], [2.429, 6.142, 17.493], [7.175, 9.315, 15.421], [6.423, 2.599, 14.943], [6.697, 7.032, 15.938], [4.57, 1.729, 13.2], [7.336, 6.913, 18.621], [10.105, -0.114, 13.406], [7.343, 6.064, 14.043], [3.253, 3.216, 14.825], [9.79, 8.67, 13.002], [0.671, 9.53, 15.339], [3.918, 10.103, 17.564], [2.723, 5.731, 14.773], [2.913, 1.712, 13.981], [10.946, 5.012, 17.613]]}, "run_times": ["melt and quench of 2 cells with the learned potential PET-MAD, 64 runs (165 atoms): 3,140 to 6,475 s each on 4 vCPUs (AMD EPYC, Intel Xeon).", "r²SCAN relaxation in VASP, 128 runs (165 atoms): 1,196 to 7,557 s each on 16 vCPUs (AMD EPYC, Intel Xeon).", "HSE06 single point in VASP, 4 runs (165 atoms): 1,632 to 2,377 s each on 16 vCPUs (AMD EPYC)."]}